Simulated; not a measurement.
{"formula": "K4Ge(P2S6)2", "space_group": "C2/c", "property": "the gap and the moments in a hybrid functional", "method": {"name": "a hybrid functional, starting from the crystal as relaxed in r²SCAN+rVV10", "program": "dft", "settings": {"hybrid": "B3LYP"}, "run_in": "B3LYP", "as_run": ["The DFT code calculated the crystal as relaxed in r²SCAN+rVV10, with no atom moved, in B3LYP, which has 20% exact exchange at every range, with parameters fitted to molecules."], "in_general": "Bands and any moments are made self-consistent in the hybrid from the ground state's magnetic order, with atoms held and without spin–orbit coupling. The less a crystal screens, the more exact exchange it needs. In our tests against 125 nonmagnetic solids' measured gaps, HSE06 was mostly nearer where PBE0 gave under 5 eV, which averaged 0.5 too wide. PBE0 was nearer above. Beyond 6.5 eV both fell short. The DFT code gives the levels and the moments, and our own scripts find the band edges among them."}, "notes": ["The DFT code calculated the crystal as relaxed in r²SCAN+rVV10, with no atom moved, in B3LYP, which has 20% exact exchange at every range, with parameters fitted to molecules."], "structure": {"cell": {"a": 11.992, "b": 7.764, "c": 23.176, "beta": 99.81}, "sites": [["K", "8f", 0.0972, 0.0883, 0.1857], ["K", "8f", 0.1845, 0.4766, 0.545], ["Ge", "4e", 0, 0.541, 0.25], ["P", "8f", 0.0963, 0.2844, 0.8748], ["P", "8f", 0.1494, 0.437, 0.3839], ["S", "8f", 0.0409, 0.2999, 0.4199], ["S", "8f", 0.0678, 0.323, 0.6789], ["S", "8f", 0.0789, 0.2067, 0.9532], ["S", "8f", 0.1444, 0.3748, 0.2918], ["S", "8f", 0.1915, 0.1484, 0.8289], ["S", "8f", 0.1906, 0.0686, 0.5777]], "relaxed_in": "r²SCAN+rVV10", "starting_structure": "a measured one from the Crystallography Open Database"}, "values": {"band_gap_by_B3LYP_in_eV": 3.45}, "notes_on_the_results": {"notes": ["Band gap (B3LYP): 3.45 eV, indirect, from a point near k = (0.38, 0, −0.61) to a point near k = (0, 0.18, 0). At their nearest, the two edges' k-points lie 0.28 Å⁻¹ apart. The least direct gap is 3.50 eV, at Γ. r²SCAN+rVV10's own gap is 2.44 eV, and its least direct gap is 2.49 eV. Here k is in the reciprocal axes of the conventional cell."]}, "run_times": {"this_calculation": ["B3LYP single point with band energies (42 atoms, 9 k-points, bands at 7 k-points): 44 s on 32 vCPUs (AMD EPYC)."]}}